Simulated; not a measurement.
{"material": "amorphous Si₇₁B₂₁Ca₈ oxynitride with 20% N", "nominal_atomic_percent": {"B": 7.92, "Ca": 3.02, "N": 12.45, "O": 49.81, "Si": 26.79}, "how_its_cells_were_made": "The learned potential PET-MAD-S 1.6 cooled 6 melts of about 98 atoms (starting temperature 3900 to 4500 K) at 110 to 120 K/ps, with its pressure corrected to DFT's, to 45% of their starting temperature, and then to 300 K in a few ps. VASP, in r²SCAN+rVV10 without spin, then relaxed each glass's atoms and volume at 0 K. Springs kept the hot anions from pairing. So fast a quench leaves more disorder than a real glass has, and the composition may really crystallise or unmix.", "caution": "Some of these results are doubtful; see the notes after them.", "cells": 6, "density": {"method": "The volume that VASP's r²SCAN+rVV10 gave after the learned potential's quench.", "known_error": "It was 4% from the measured density (root mean square) in 45 oxide glasses and dense films.", "g_per_cm3": 2.33}, "thermal_conductivity": {"method": "Calculated by the harmonic theory of Allen and Feldman, in r²SCAN+rVV10 without spin, by our plane-wave PAW DFT code. That relaxed each cell's atoms again at its volume, to 0.003 eV/Å, and found its force constants by perturbation theory, at 500 eV and Γ. They were interpolated to 4×4×4 wavevectors, with the long-ranged forces of the Born charges. A mode's diffusivity sums its couplings to the others by the heat flux, and we gave that sum's delta function a Gaussian's standard deviation of 1.6 to 1.7 meV, which is four spacings of the lower half of the modes. The modes have Bose–Einstein statistics, and the structure is frozen at every temperature. Anharmonicity, the long free paths of sound waves, any electrons' heat and a film's interfaces are left out.", "known_error": "It usually reads low, and it failed its check on films. For about 55 bulk oxide glasses at room temperature, it gave a median 0.8 of the measured value, and 0.65 to 1.1 for eight in ten. About a quarter of those were measured as diffusivities, which we multiplied by our own heat capacities. For 19 oxide and nitride films the median was 0.8 too, but that range was 0.5 to 1.6, and it predicted the changes between one laboratory's films no better than assuming none. In–Zn and In–Ga–Zn oxides read 0.45 to 0.75, and no oxide of Hf or Zr could be checked. Other temperatures are nearly unchecked, and the cold values can be much lower still, as Si₃N₄'s was at 100 K.", "numerical_tests": "In tests on three to fourteen oxide cells each, other k-points, a higher cutoff or HSE06 moved the value at 300 K by under 2%. Twice the atoms moved Al₂O₃'s by 2%, and SiO₂'s by −1 ± 8%. VASP's force constants, with our own sum, agreed within 3% in two cells.", "cautions": ["Some of these results are doubtful; see the notes after them."], "at_300_k_w_per_m_k": 0.843, "its_standard_error_over_the_cells": 0.02, "by_cell_at_300_k_w_per_m_k": {"1": 0.861, "2": 0.89, "3": 0.796, "4": 0.804, "5": 0.835, "6": 0.87}, "thermal_diffusivity_at_300_k_mm2_per_s": 0.485, "by_temperature_w_per_m_k": {"100 K": 0.398, "150 K": 0.565, "200 K": 0.686, "250 K": 0.775, "300 K": 0.843, "400 K": 0.937, "500 K": 0.997, "600 K": 1.04}, "notes_on_the_results": {"cautions": ["In cell 1, some interpolated modes away from Γ are imaginary, and are left out."]}}, "minimum_thermal_conductivity": {"method": "Cahill and Pohl's formula, for comparison, with the speeds of sound from Voigt's averages of VASP's r²SCAN+rVV10 elastic constants. For those a learned potential proposed how the ions follow a strain.", "known_error": "For about 75 oxides and nitrides, the value at 300 K was a median 1.0 times the measured one, and 0.7 to 1.6 for eight in ten. Such cells' Young's moduli average about a fifth under the measured ones, so the speeds are probably a tenth low.", "longitudinal_and_transverse_speeds_km_per_s": [6.06, 3.6], "at_300_k_w_per_m_k": 1.1, "at_high_temperature_w_per_m_k": 1.3}, "thermodynamics": {"method": "Our harmonic sums over the same r²SCAN+rVV10 modes of our DFT code, at constant volume.", "known_error": "They weren't checked against measurements. They leave out anharmonicity, expansion, the glass transition and the configurational entropy.", "heat_capacity_j_per_g_k": {"100 K": 0.257, "150 K": 0.408, "200 K": 0.538, "250 K": 0.65, "300 K": 0.745, "400 K": 0.892, "500 K": 0.994, "600 K": 1.06}, "vibrational_entropy_at_300_k_j_per_k_and_mole_of_atoms": 13.4, "zero_point_energy_mev_per_atom": 108.0}, "vibrations": {"method": "Our sums over the same harmonic r²SCAN+rVV10 modes and Allen–Feldman diffusivities of our DFT code, with the cells pooled. A participation ratio is 1 where all atoms share a mode's energy equally.", "known_error": "They weren't checked against measurements. In four cells of various glasses, VASP's wavenumbers agreed within about 5 cm⁻¹ (root mean square). So small a cell describes the lowest band poorly, and overstates a localised mode's participation ratio.", "columns": ["per cent of the modes", "their mean diffusivity in mm²/s", "per cent of the conductivity at 300 K", "their mean participation ratio at Γ", "per cent of the infrared intensity at Γ, by the Born charges of every cell"], "by_wavenumber_per_cm": {"0 to 100": [5.4, 0.845, 16.2, 0.35, 0.2], "100 to 200": [11.3, 0.677, 26.1, 0.4, 0.8], "200 to 300": [11.2, 0.57, 20.3, 0.43, 1.1], "300 to 400": [11.9, 0.462, 15.6, 0.47, 3.2], "400 to 500": [11.1, 0.354, 9.7, 0.44, 6.9], "500 to 600": [6.3, 0.264, 3.5, 0.34, 3.6], "600 to 700": [6.7, 0.273, 3.0, 0.28, 3.7], "700 to 800": [6.7, 0.269, 2.4, 0.3, 5.4], "800 to 900": [6.0, 0.155, 1.0, 0.22, 10.0], "900 to 1000": [5.8, 0.132, 0.6, 0.15, 16.2], "1000 to 1100": [6.8, 0.195, 0.8, 0.17, 20.0], "1100 to 1200": [5.2, 0.243, 0.6, 0.17, 10.9], "1200 to 1300": [2.6, 0.156, 0.1, 0.07, 5.8], "1300 to 1400": [1.2, 0.081, 0.0, 0.04, 3.8], "1400 to 1500": [1.3, 0.148, 0.0, 0.05, 5.7], "1500 to 1600": [0.3, 0.044, 0.0, 0.03, 0.6], "1800 to 1900": [0.1, 0.019, 0.0, 0.02, 0.4], "1900 to 2000": [0.2, 0.065, 0.0, 0.02, 1.3], "2000 to 2100": [0.1, 0.043, 0.0, 0.02, 0.4]}}, "dielectric_response": {"method": "Perturbation theory in r²SCAN+rVV10 by our DFT code, on a shifted 2×2×2 mesh, with the ions' part from the harmonic modes at Γ. One soft mode can dominate that part in a cell, so these are medians over every cell.", "known_error": "These weren't themselves checked against measurements. In 356 oxide cells both constants were a median 2% above those of a method in VASP, whose static constant erred by about 25% against measured oxides. That one was 1.6 to 1.8 times too high for five of nine films with much La or Zr, and only 0.4 to 0.6 of the four highest measured constants, those of Nb₂O₅, SrTa₂O₆, LaLuO₃ and a bismuth borate.", "electronic_dielectric_constant": 2.47, "static_dielectric_constant": 5.23, "mean_born_charges_e": {"B": 2.1, "Ca": 2.37, "N": -1.98, "O": -1.69, "Si": 3.18}}, "notes_on_the_results": {"caution": ["In these cells, as last relaxed in r²SCAN+rVV10 by our DFT code, boron has only two neighbours within 2 Å at 5 of 47 sites. The learned potential's fast quench often leaves such atoms, which a real glass needn't have. In r²SCAN+rVV10, cells with them typically have a harmonic mode at 1,800 to 2,100 cm⁻¹, which cells without them lack."]}, "run_times": ["r²SCAN+rVV10 relaxation, perturbation theory with a field and Allen–Feldman sums in our DFT code, 6 runs (98 to 101 atoms): 357 to 436 s each on 16 vCPUs (AMD EPYC)."]}